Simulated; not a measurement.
{"formula": "Sc3Au2Zn7", "space_group": "R-3m", "property": "Bader charges", "method": {"name": "r²SCAN, with Bader's analysis of the density", "program": "our DFT code", "known_error": "In our tests on over 100 crystals, our DFT code's and VASP's mean charges of an element differed by 0.01 e in the median, and by about 0.3 e at most, in perchlorates, where our DFT code's match a calculation with all the electrons."}, "notes": ["Sites are numbered by element in the order of the structure's list, and are given only where an element's atoms differ by 0.05 e or more.", "A Bader charge is not an oxidation state: in a salt it's usually smaller, and in an alloy it also counts how the atoms share the space.", "Our own script averages the atoms' charges, and gives any maximum of the density on a bond between two like atoms of a non-metal or metalloid to those atoms.", "Electrons between the atoms, as in an electride, count as an atom's unless the density has a maximum there.", "The values leave out spin–orbit coupling."], "values": {"mean_charges_e": {"Sc": 1.53, "Au": -0.99, "Zn": -0.37}, "charges_of_unlike_sites_e": {"Sc1": 1.64, "Sc2": 1.47, "Zn1": -0.61, "Zn2": -0.33}, "mean_basin_volumes_Å3": {"Sc": 12.5, "Au": 22.3, "Zn": 17.0}}, "structure": {"cell": {"a": 5.217, "c": 25.565}, "sites": [["Sc", "3a", 0, 0, 0], ["Sc", "6c", 0, 0, 0.1453], ["Au", "6c", 0, 0, 0.3354], ["Zn", "3b", 0, 0, 0.5], ["Zn", "18h", 0.1629, 0.8371, 0.2467]], "relaxed_in": "r²SCAN", "starting_structure": "a calculated one from the Alexandria database"}, "ground_state": {"method": "r²SCAN", "program": "our DFT code", "energy_above_hull_meV_per_atom": 64, "magnetic_order": "none"}, "run_times": {"this_property": ["Our DFT code, r²SCAN single point with Bader charges (12 atoms, 500 k-points): 30 s on 4 vCPUs (AMD EPYC)."]}}